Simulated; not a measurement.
{"formula": "Ba4Pd2Au", "space_group": "I-42d", "property": "plasma frequency and Fermi velocity", "method": {"name": "r²SCAN", "program": "The DFT code and BoltzTraP2 26.3.1", "known_error": "In our tests on 28 metals, its plasma frequencies missed the measured ones by 13% in the median and were mostly too high, most of all in the magnets Fe and FeSn, at 1.7 and 2.6 times the measured."}, "notes": ["BoltzTraP2 interpolated the bands from 288 irreducible k-points. The sums over the Fermi surface are at 300 K, without spin–orbit coupling. The plasma frequency is Drude's, unscreened. All electrons are taken to have one mean free path λ, which isn't calculated. Correlations that make electrons heavier are left out."], "values": {"plasma_frequency_eV": 2.42, "rms_fermi_velocity_1e5_m_per_s": 3.72, "resistivity_times_mean_free_path_1e-16_ohm_m2": 33.5}, "structure": {"cell": {"a": 9.938, "c": 9.821}, "sites": [["Ba", "16e", 0.0645, 0.184, 0.3172], ["Pd", "8d", 0.3706, 0.25, 0.125], ["Au", "4a", 0, 0, 0]], "relaxed_in": "r²SCAN", "starting_structure": "a calculated one from the Alexandria database"}, "ground_state": {"method": "r²SCAN", "program": "dft", "energy_above_hull_meV_per_atom": 13, "magnetic_order": "none"}, "notes_on_the_results": {"notes": ["On their own k-mesh, these sums have 0.56 states per eV and atom at the Fermi level.", "The resistivity times λ is 33.2 × 10⁻¹⁶ Ω m² in the ab plane and 34.3 along c, with a harmonic mean of 33.5."]}, "run_times": {"this_property": ["r²SCAN single point with band energies, 7 runs (14 atoms, 5×5×5 k-mesh): from 17 s (bands at 27 k-points) to 70 s (bands at 320 k-points) on 16 vCPUs (AMD EPYC), summing to 5.8 min.", "BoltzTraP2, band interpolation and Boltzmann transport, 4 runs (14 atoms, 6 bands): from 3 s (27 irreducible k-points) to 4 s (288 irreducible k-points) on 4 vCPUs (AMD EPYC), summing to 13 s.", "Together these used 93 vCPU-minutes."]}}